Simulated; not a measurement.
{"formula": "BaCu2Al", "space_group": "P6_3/mmc", "property": "orbital make-up of the electronic states", "method": {"name": "r²SCAN, with Löwdin's projections of the states", "program": "our DFT code", "known_error": "In our tests on 61 crystals, our DFT code and VASP agreed within 0.05 eV on a centre and 1 point on a share nine times in ten, but another choice of orbitals often changes a share by 10 to 60% of itself, and typically moves a centre by 0.1 eV, or by 0.3 for an early metal's d and 0.7 for a metal's p."}, "notes": ["Our DFT code projects the states on free atoms' orbitals, made orthogonal by Löwdin's method, and our own script averages over energy, so counts and shares are approximate.", "A shell's centre is the mean energy of the middle 80% of its filled states, over all its element's atoms, and its marks are the means around their 10% and 90% points. Its count includes its share of the bonds, so a formally empty shell has one too.", "Energies are from the Fermi level, and states are counted down to −12 eV, or −17 for Ba 5p and Al 3p. A shell may have gaps between its marks, so its centre is a mean and needn't be a level. Weight in a distant band can pull a mark far out, and the centre too.", "Densities of states are of both spins, and are converged to about 5%, except beside narrow peaks and in dips. Those at the Fermi level are averaged over about 0.1 eV, so beside a steep edge they take in its tail.", "The rest of the states lies in shells that aren't named, such as most elements' outer s, or in no orbital, as between the atoms. Most metals' empty p shells aren't projected on, so their neighbours' counts and shares take in part of that weight.", "The empty d shell of Ba is projected on for the shares, and not for the counts.", "The d shell of Ba is wide enough to take in part of the neighbours' states, so its weight at the Fermi level can be too high.", "These states are calculated without spin–orbit coupling, which would split Ba 5p."], "structure": {"cell": {"a": 4.298, "c": 11.491}, "sites": [["Ba", "2c", "1/3", "2/3", 0.25], ["Cu", "4f", "1/3", "2/3", 0.5267], ["Al", "2a", 0, 0, 0]], "relaxed_in": "r²SCAN", "starting_structure": "a calculated one from the Alexandria database"}, "values": {"filled_shells": {"Ba 5p": {"electrons_per_atom": 6.0, "centre_eV": -14.07, "lower_mark_eV": -14.3, "upper_mark_eV": -13.9}, "Cu 3d": {"electrons_per_atom": 9.8, "centre_eV": -3.16, "lower_mark_eV": -4.0, "upper_mark_eV": -2.4}, "Al 3p": {"electrons_per_atom": 3.1, "centre_eV": -2.29, "lower_mark_eV": -5.4, "upper_mark_eV": -0.3}}, "states_at_the_fermi_level_per_eV_per_atom": 0.49, "mean_states_per_eV_per_atom_in_ranges_from_the_fermi_level": {"−1.5 to 0 eV": 0.48, "−0.3 to 0 eV": 0.61, "0 to 0.3 eV": 0.46, "0 to 1.5 eV": 0.59}, "shares_at_the_fermi_level_percent": {"Al 3p": 36, "Ba 5d": 35, "Cu 3d": 12, "the rest": 18}, "states_at_the_fermi_level_per_eV_per_atom_of_its_element": {"Ba 5d": 0.68, "Cu 3d": 0.12, "Al 3p": 0.71}}, "ground_state": {"method": "r²SCAN", "program": "our DFT code", "energy_above_hull_meV_per_atom": 0, "magnetic_order": "none"}, "notes_on_the_results": {"notes": ["Within 1.5 eV of the Fermi level the density of states, per eV and atom and averaged over about 0.1 eV, is highest (1.10) at the upper end of that range. Within 1.5 eV of the Fermi level it is lowest (0.38) at −1.40 eV."]}, "run_times": {"this_property": ["Our DFT code, r²SCAN single point with density of states, 2 runs (8 atoms, 300 k-points, 1,944-point k-mesh for the density of states): 28 to 52 s each on 4 vCPUs.", "Of these, the runs added for the analysis of the shells (methods run: r²SCAN) used 3.5 vCPU-minutes.", "Of these, the runs added for the analysis of the Fermi level (methods run: r²SCAN) used 1.9 vCPU-minutes.", "A calculation may also rest on runs that weren't added for it."]}}